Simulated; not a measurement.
{"formula": "Ca4NiO6", "space_group": "R-3c", "property": "point defect", "of": {"defect": "Nd on Ca's site", "site": ["Ca", "18e", 0.3714, 0, 0.25]}, "method": {"name": "r²SCAN supercell at one k-point, searched from several starting structures in PBEsol, corrected for its size, and set against HSE06's band edges, with the 4f electrons of Nd held in the core, as many as Nd³⁺ has", "program": "VASP 6.6.1, with our DFT code for the band edges and the permittivity, and pydefect 0.10.1 for the correction", "known_error": "This sort of defect wasn't checked systematically, but donors' levels deeper than 0.1 eV were 0.4 eV from measured ones on average, and anion vacancies' 0.6 eV; any level at which the 4f shell of Nd gains or loses an electron is missing, and so is any charge that needs one; formation energies were 0.5 eV off for Schottky and Frenkel pairs, nearly all in halides, and a like calculation of neutral oxygen vacancies was 0.8 eV off."}, "notes": ["Charges from +1 to −1 were calculated, in a supercell of 88 atoms whose images lie 11.1 Å apart. There, at one mean-value k-point, away from Γ, VASP relaxed eleven defect structures with PBEsol, and then, with r²SCAN, the best at each charge that the defect held. A relaxation stops, often at its first step in the second functional, once it is predicted to gain under 4 meV more in the first or 8 meV in the second, and that gain is counted. One that runs out of steps may have up to 50 meV left. The size correction (after Kumagai and Oba) uses a static permittivity of 15.2 to 16.2 by axis. Of two sites it is on the one that is lowest at a charge of +1, by 0.96 eV in PBEsol. Its other charges were started only there, and on another site its levels may differ.", "Only the nearest neighbours are listed, so longer bonds may be left out. The host's Ni may turn high-spin beside a defect, which wasn't sought, so lower states may have been missed. In such a compound of Ni, HSE06's gap may be too wide as well as too narrow, and the levels' depths err with it. The edges' error also passes into the formation energies of charged states, and of those with a shallow or localised carrier.", "The remaining notes are on the crystal's structure and ground state.", "The gap in r²SCAN is typically 20 to 30% too narrow, by our tests."], "caution": "Some of these results are doubtful; see the notes after them.", "structure": {"cell": {"a": 9.093, "c": 11.075}, "sites": [["Ca", "6a", 0, 0, 0.25], ["Ca", "18e", 0.3714, 0, 0.25], ["Ni", "6b", 0, 0, 0], ["O", "36f", 0.0296, 0.1846, 0.4006]], "relaxed_in": "r²SCAN", "starting_structure": "a guess, made by putting other elements into another crystal's structure, and relaxing or resizing it with learned potentials"}, "values": {"host_band_gap_eV": 3.04, "stable_charges": [1, 0], "further_charges_may_be_stable": true, "transition_levels": [{"charges": "+1/0", "above_valence_band_eV": 2.12, "below_conduction_band_eV": 0.92, "kind": "electron localised at the defect"}], "formation_energy_with_fermi_level_at_valence_band_top_eV": {"+1": -1.43, "0": 0.69}, "formation_energy_with_fermi_level_in_mid_gap_eV": 0.09, "growth_for_these_energies": {"chemical_potentials_from_elements_at_0_K_eV": {"Nd": -8.21, "Ca": -5.68}, "in_equilibrium_with": ["solid CaO from the Materials Project", "solid Ca₃Ni₂O₆ (structure by analogy)", "solid NdNiO₃ from the Materials Project"]}, "unpaired_electrons_outside_4f_shells": {"+1": 0, "0": 1}, "capture_of_a_carrier": {"charge_before": 0, "captures": "hole", "zero_phonon_line_eV": 2.12, "relaxation_energy_eV": 0.73, "mean_phonon_energy_meV": 55, "huang_rhys_factor": 13.1, "classical_barrier_to_nonradiative_capture_eV": 0.67, "emission_peak_if_radiative_eV": 1.39, "emission_width_at_300_K_eV": 0.53}}, "ground_state": {"method": "r²SCAN", "program": "our DFT code", "energy_above_hull_meV_per_atom": 0, "magnetic_order": "none"}, "notes_on_the_results": {"notes": ["Aligned by the mean electrostatic potential, HSE06's valence-band top lies 0.81 eV below r²SCAN's, and its conduction-band bottom 0.51 eV above r²SCAN's, whose gap is 1.72 eV with the supercell's settings. Unless it is said below, a deep level stays put while those edges move, so its depth changes by that edge's shift.", "At the level (+1/0) the electron is localised on a single Ni (one with 6 O neighbours). Its energy is taken from the orbital that it fills, in the distorted cell with that orbital empty, since r²SCAN would spread it out, and moves with the conduction-band bottom from r²SCAN to HSE06. It isn't known whether the defect can turn negative, since no starting structure put a second electron into the first one's distortion.", "At a charge of +1, it has 8 O at 2.42 to 2.55 Å, where Ca had 8 O at 2.41 to 2.57 Å. At a charge of 0 the defect has the localised electron. 52% of its orbital is on one Ni, with 28% in all on two O nearby. The Ni's 6 bonds to O, of 1.91 Å, lengthen by between 0.01 and 0.17 Å.", "By these energies the crystal can't form from O₂ at 1000 K and 1 bar (−1.10 eV for O), so the growth that needs the least of that gas is taken, whether or not it is the best.", "At a charge of 0 the defect can capture a hole from the valence-band top, which frees 2.12 eV. The atoms then move, by 1.3 amu^½ Å in mass-weighted distance, and give 0.73 eV to phonons, so the emission peaks at 1.39 eV. Of that relaxation, 0.23 eV is the correction for the cell's size, mostly for the ions' polarisation beyond it. The motion and its forces are only those within the cell. By the forces that set off that motion, the phonons' mean energy is 55 meV, and so the Huang–Rhys factor is 13. That makes the band 0.47 eV wide at half its height in the cold, and 0.53 eV at 300 K. The two states' parabolas cross 0.67 eV up, which is the classical barrier to capture without light. Any error in HSE06's gap passes into these energies. Stiff modes rule the phonons' mean energy, so the Huang–Rhys factor is a lower bound. This isn't the light of a transition within Nd's own d or f shells, which wasn't calculated. The hole is taken from its band's edge, though by this method it first traps itself in this crystal, by perhaps 0.27 eV, which would lower the zero-phonon line by as much. In our tests in GaN, this method's emission peaks were 0.15 to 0.9 eV too low.", "The 4f electrons of Nd are held in the core, so any band edge, level or trapping that they would bring is left out. At a charge of −1 the extra electrons spread widely from each of the search's usual starting structures that settled in PBEsol, whose conduction band lies too low. So four distorted starting structures were relaxed again at a k-point where that band lies 0.12 eV higher. None gave a settled structure with those electrons localised in the gap. A DX centre isn't ruled out.", "By this method an electron also traps itself in the perfect crystal, by 0.56 eV, so no more than the rest of its depth binds it to the defect.", "With the Fermi level less than 1.43 eV above the valence-band top its energy is below zero, so it would form until it had pushed the Fermi level back."]}, "run_times": {"this_property": ["Our DFT code, r²SCAN single point (22 atoms, 32 k-points): 10 s on 4 vCPUs (Intel Xeon).", "Our DFT code, HSE06 single point (22 atoms, 32 k-points): 48 s on 16 vCPUs (Intel Xeon).", "Our DFT code, r²SCAN single point with band energies (22 atoms, 108 k-points, bands at 4 k-points): 24 s on 4 vCPUs (Intel Xeon).", "Our DFT code, r²SCAN DFPT Γ-point phonons, permittivity and Born charges with their ground state (22 atoms, 54 k-points, further k-points of its own for the field's response): 97 s on 16 vCPUs (Intel Xeon).", "pydefect, finite-size charge corrections, 14 runs: 2 to 3 s each on 4 vCPUs (AMD EPYC), summing to 38 s.", "Its runs, timed or not, include those on the perfect crystal, and any on an element, but not those behind its hull of competing phases."]}}